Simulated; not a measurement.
{"formula": "Ag3VO4", "space_group": "Pmn2_1", "property": "band gap", "method": {"name": "HSE06, without phonons or spin–orbit coupling, but for the values that name the coupling", "program": "dft", "known_error": "In our tests on 25 oxides of early transition metals to which it gave 2 to 4 eV, HSE06 missed the measured gap, mostly an edge of absorption, by 0.4 eV on average, and was usually too wide."}, "notes": ["HSE06's band edges were sought on its k-mesh, at points where the ground state's bands lie at or near their edges, and where its own levels pointed to a narrower gap. So a place that symmetry doesn't fix is usually taken from those bands, and is only rough.", "Coordinates of k are in the reciprocal axes of the conventional cell."], "caution": "The crystal's structure or ground state is in some doubt; see the notes after the results.", "values": {"band_gap_eV": 2.1, "gap_type": "indirect", "valence_top_at": "near k = (0.42, 0.5, 0)", "conduction_bottom_at": "Γ", "least_direct_gap_eV": 2.14, "least_direct_gap_at": "Γ", "band_gap_with_spin_orbit_eV": 2.07}, "structure": {"cell": {"a": 6.815, "b": 5.54, "c": 6.216}, "sites": [["Ag", "2a", 0, 0.1823, 0], ["Ag", "4b", 0.2081, 0.7013, 0.0076], ["V", "2a", 0, 0.8273, 0.5543], ["O", "2a", 0, 0.1245, 0.6394], ["O", "2a", 0, 0.8218, 0.2812], ["O", "4b", 0.21, 0.6838, 0.6485]], "relaxed_in": "r²SCAN", "starting_structure": "a calculated one from the Alexandria database"}, "ground_state": {"method": "r²SCAN", "program": "dft", "energy_above_hull_meV_per_atom": 21, "band_gap_eV": 1.09, "magnetic_order": "none"}, "notes_on_the_results": {"notes": ["The gap with spin–orbit coupling is HSE06's, less the 0.03 eV that the coupling takes from the gap in r²SCAN on this structure.", "The remaining notes are on the crystal's structure and ground state.", "The crystal lies 21 meV per atom above another structure of this formula, a measured one (COD 4001677) in space group C2/c."]}, "run_times": {"this_property": ["HSE06 single point with band energies (16 atoms, 64 k-points, bands at 1 k-point): 25 s on 16 vCPUs (AMD EPYC).", "r²SCAN+SOC single point with band energies (16 atoms, 48 k-points, with a search for the band edges over many further k-points): 55 s on 16 vCPUs (AMD EPYC).", "Together these used 21 vCPU-minutes.", "Of these, the runs added for a study of the band edges with spin–orbit coupling (methods run: r²SCAN+SOC) used 15 vCPU-minutes.", "A calculation may also rest on runs that weren't added for it."]}}